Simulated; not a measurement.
{"formula": "C9H9N3O5", "space_group": "P2_1", "property": "effective masses", "method": {"name": "r²SCAN+rVV10 without spin–orbit coupling or phonons, as the bare bands' conductivity masses, averaged over each edge's carriers at 300 K", "program": "The DFT code and BoltzTraP2 26.3.1"}, "notes": ["A carrier's mass is the harmonic mean over directions.", "The distance to the next band is the least at one k-point, among the states within 0.1 eV of the edge.", "Coordinates of k are in the reciprocal axes of the conventional cell.", "The remaining notes are on the crystal's structure and ground state.", "In a crystal of molecules, the gap in r²SCAN+rVV10 was typically 35 to 45% narrower than by G₀W₀ in our tests."], "values": {"electron_mass_mₑ": 15, "electron_masses_by_direction_mₑ": {"along b": 7.7, "at 17° from [101]": 19, "at 13° from [10−1]": 46}, "electron_density_of_states_mass_mₑ": 15, "effective_density_of_conduction_states_at_300_K_per_cm3": 1.5e+21, "conduction_bottom_at": "zone-boundary point k = (0.5, 0, −0.5)", "distance_to_the_next_conduction_band_eV": 0.0, "hole_mass_mₑ": 5.1, "hole_masses_by_direction_mₑ": {"at 2° from a": 2.7, "along b": 5.3, "at 2° from the normal to the ab plane": 46}, "hole_density_of_states_mass_mₑ": 5.4, "effective_density_of_valence_states_at_300_K_per_cm3": 3.1e+20, "valence_top_at": "zone-boundary point k = (0.5, 0, 0)", "distance_to_the_next_valence_band_eV": 0.0}, "structure": {"cell": {"a": 4.874, "b": 11.715, "c": 8.39, "beta": 99.42}, "sites": [["C", "2a", 0.0112, 0, 0.2105], ["C", "2a", 0.0574, 0.682, 0.2585], ["C", "2a", 0.0707, 0.1926, 0.3041], ["C", "2a", 0.0815, 0.2958, 0.7738], ["C", "2a", 0.1592, 0.0789, 0.3195], ["C", "2a", 0.1625, 0.7293, 0.801], ["C", "2a", 0.2168, 0.5386, 0.8999], ["C", "2a", 0.3096, 0.6508, 0.9032], ["C", "2a", 0.3841, 0.0366, 0.4487], ["H", "2a", 0.0564, 0.6593, 0.3848], ["H", "2a", 0.0616, 0.1171, 0.8161], ["H", "2a", 0.2212, 0.8182, 0.8043], ["H", "2a", 0.2729, 0.6835, 0.2394], ["H", "2a", 0.3016, 0.8689, 0.2435], ["H", "2a", 0.3376, 0.9504, 0.4841], ["H", "2a", 0.4087, 0.0912, 0.5547], ["H", "2a", 0.4146, 0.534, 0.5927], ["H", "2a", 0.4873, 0.6768, 0.9905], ["O", "2a", 0.094, 0.3661, 0.4351], ["O", "2a", 0.2278, 0.3976, 0.0937], ["O", "2a", 0.3359, 0.3072, 0.7918], ["O", "2a", 0.386, 0.9805, 0.9338], ["O", "2a", 0.475, 0.2689, 0.4466], ["N", "2a", 0.0939, 0.8856, 0.2215], ["N", "2a", 0.2246, 0.282, 0.4034], ["N", "2a", 0.3629, 0.4653, 0.0276]], "relaxed_in": "r²SCAN+rVV10", "starting_structure": "a measured one from the Crystallography Open Database"}, "ground_state": {"method": "r²SCAN+rVV10", "program": "dft", "energy_above_hull_meV_per_atom": 440, "magnetic_order": "none"}, "notes_on_the_results": {"notes": ["The remaining notes are on the crystal's structure and ground state.", "Its volume ends 6% smaller than in the measured structure from which it began. The calculation leaves out thermal and zero-point expansion."], "on_the_method": {"known_error": "We have no test on crystals of molecules or on bands as narrow as its electrons' and holes', whose masses depend strongly on the functional, and whose real carriers often hop as small polarons."}}, "run_times": {"this_property": ["r²SCAN+rVV10 single point with band energies, 6 runs (52 atoms, 20 k-points): from 14 s (bands at 42 k-points) to 3.3 min (bands at 320 k-points) on 16 vCPUs, summing to 7.8 min.", "BoltzTraP2, band interpolation and Boltzmann transport (52 atoms, 6 bands, 416 irreducible k-points): 4 s on 4 vCPUs (AMD EPYC).", "Together these used 2.1 vCPU-hours."]}}